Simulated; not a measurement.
{"formula": "Hf3Zr3MnBi2", "space_group": "P-62m", "property": "altermagnetism and spin splitting", "method": {"name": "r²SCAN", "program": "dft", "known_error": "Its classing of a given order agreed with a second analysis for all 137 antiferromagnets in our tests, so it is as sure as the calculated order and structure."}, "notes": ["The values leave out spin–orbit coupling.", "The remaining notes are on the crystal's structure and ground state.", "r²SCAN can give a metal moments that are too large, or that the real one lacks, and can choose the wrong order."], "structure": {"cell": {"a": 7.791, "c": 3.806}, "sites": [["Hf", "3f", 0.2348, 0, 0], ["Zr", "3g", 0.6083, 0, 0.5], ["Mn", "1b", 0, 0, 0.5], ["Bi", "2c", "1/3", "2/3", 0]], "relaxed_in": "r²SCAN", "starting_structure": "a calculated one from the Open Quantum Materials Database"}, "values": {"is_altermagnet": false, "largest_spin_moment_within_a_sphere_μB": 2.87}, "ground_state": {"method": "r²SCAN", "program": "dft", "energy_above_hull_meV_per_atom": 0, "magnetic_order": "antiferromagnetic"}, "notes_on_the_results": {"notes": ["In the calculated order, spins are parallel out to 7.61 Å, and opposed in 2/3 of the Mn–Mn pairs at 7.79 Å and in 2/3 at 8.67 Å. The real crystal's pattern can be another.", "It isn't an altermagnet, since a translation takes one spin's atoms to the other's, which makes the two spins' bands the same at every k-point. None of the orders that were searched is one."]}}